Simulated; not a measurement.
{"formula": "Be2Sn2As3P", "space_group": "C2", "property": "piezoelectric response", "method": {"name": "r²SCAN, from the Berry phases and stresses of strained cells, the Born charges and the vibrations at Γ, at 0 K", "program": "dft", "known_error": "In our tests of r²SCAN on three crystals like wurtzite, d₃₃ was 2 to 20% from the measured one, and a soft crystal's coefficients, or those whose electrons' and atoms' parts largely cancel, can be much further off."}, "notes": ["The coefficients are the independent ones of one domain, in Voigt's notation, with x along a and y in the plane of a and b. e is for a held strain, and d for a free crystal.", "The values leave out spin–orbit coupling."], "caution": "Some of these results are doubtful; see the notes after them.", "structure": {"cell": {"a": 12.473, "b": 5.562, "c": 5.561, "beta": 116.28}, "sites": [["Be", "4c", 0.1214, 0, 0.3804], ["Sn", "4c", 0.1241, 0.4876, 0.87], ["As", "2a", 0, 0.7955, 0], ["As", "4c", 0.2499, 0.7439, 0.6952], ["P", "2b", 0, 0.1954, 0.5]], "relaxed_in": "r²SCAN", "starting_structure": "a calculated one from the Open Quantum Materials Database"}, "values": {"largest_longitudinal_e_C_per_m2": 0.1, "largest_longitudinal_d_pC_per_N": 0.8, "largest_shear_d_pC_per_N": 1.3, "size_of_hydrostatic_d_pC_per_N": 0.5, "largest_longitudinal_g_mV_m_per_N": 6.9, "largest_thickness_coupling_k2_percent": 0.1, "largest_shear_thickness_coupling_k2_percent": 0.1, "largest_clamped_film_e31f_C_per_m2": 0.1, "largest_harvesting_figure_GPa": 0.1, "e_C_per_m2": {"e14": 0.04, "e16": -0.04, "e21": -0.03, "e22": 0.03, "e23": 0.1, "e25": 0.04, "e34": 0.05, "e36": 0.05}, "d_pC_per_N": {"d14": 0.6, "d16": -0.7, "d21": -0.3, "d22": 0.1, "d23": 0.7, "d25": 0.7, "d34": 0.9, "d36": 0.8}, "elastic_constants_GPa": {"C11": 133, "C12": 46.7, "C13": 31.2, "C22": 118, "C23": 48.4, "C33": 133, "C44": 61.0, "C55": 44.3, "C66": 60.2, "C15": -11.4, "C25": -1.2, "C35": 11.3, "C46": -1.4}}, "ground_state": {"method": "r²SCAN", "program": "dft", "energy_above_hull_meV_per_atom": 3, "magnetic_order": "none"}, "notes_on_the_results": {"notes": ["The longitudinal e is largest in size along (x, y, z) = (0.26, 0.61, 0.75), at +0.10 C/m². Of that, +0.63 comes from the electrons with the atoms held, and −0.53 from the atoms' shifts.", "A plate's most nearly longitudinal thickness vibration has a coupling k² of up to 0.1%, with the plate's normal along (x, y, z) = (0.26, 0.63, 0.73). Along it, the static permittivity with the cell held is 13.0, and the stiffness against stretching is 150 GPa. A shear thickness vibration's k² is up to 0.1%, with the normal along (x, y, z) = (−0.32, 0.71, 0.63). Its motion is along (x, y, z) = (0.89, 0.01, 0.45), with an e of 0.07 C/m² in size and a stiffness at zero field of 59.3 GPa. The static permittivity along that normal is 13.0.", "In a film that its substrate holds in the plane, the transverse coefficient e₃₁,f, which is the charge on its faces for a stretch in the plane, is up to 0.10 C/m² in size, with the film's normal along b. With that normal, e₃₁,f is +0.10 C/m² for a stretch along (x, y, z) = (0.30, 0.00, 0.96), against −0.05 for one across that. Of the +0.10, +0.53 comes from the electrons with the atoms held, and −0.43 from the atoms' shifts. The harvesting figure e₃₁,f²/ε is up to 0.1 GPa, with the normal along b, where the film's relative permittivity is 12.9.", "In size, the largest longitudinal d is 0.8 pC/N, along (x, y, z) = (0.26, 0.59, 0.77). The largest voltage coefficient g of a plate with electrodes on its faces, which is d over the free crystal's permittivity, both along its normal, is 6.9 mV m/N, along (x, y, z) = (0.26, 0.59, 0.76). The largest shear coefficient of any cut is 1.3 pC/N in size, with the field along b, and the shear in the plane normal to the field. The hydrostatic coefficient, which is the polarisation that an equal pressure on all sides gives, is 0.5 pC/N in size. For a field along the polar axis, in whichever sense gives the larger result, the least of the three principal strain coefficients is −0.4 pC/N. That is no further from zero than its error of 0.8 pC/N, so its sign isn't settled.", "The electrons' and the atoms' parts largely cancel, so e and the figures that follow from it are rough.", "The remaining notes are on the crystal's structure and ground state.", "At its size, the gap in r²SCAN is typically 20 to 40% too narrow, by our tests, and can be under half the real one."]}, "run_times": {"this_property": ["r²SCAN DFPT Γ-point phonons, permittivity and Born charges with their ground state (8 atoms, 128 k-points, 432-point k-mesh for the density and further k-points of its own for the field's response): 55 s on 16 vCPUs (AMD EPYC).", "r²SCAN single point with Berry-phase polarisation, 9 runs (8 atoms, 6×6×6 k-mesh): 36 to 62 s each on 4 vCPUs (AMD EPYC), summing to 7.0 min.", "Together these used 43 vCPU-minutes."]}}